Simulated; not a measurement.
{"formula": "CsTlPb", "space_group": "Cm", "property": "Bader charges", "method": {"name": "r²SCAN, with Bader's analysis of the density", "program": "our DFT code", "known_error": "In our tests on over 100 crystals, our DFT code's and VASP's mean charges of an element differed by 0.01 e in the median, and by about 0.3 e at most, in perchlorates, where our DFT code's match a calculation with all the electrons."}, "notes": ["A Bader charge is not an oxidation state: in a salt it's usually smaller, and in an alloy it also counts how the atoms share the space.", "Our own script averages the atoms' charges, and gives any maximum of the density on a bond between two like atoms of a non-metal or metalloid to those atoms.", "Electrons between the atoms, as in an electride, count as an atom's unless the density has a maximum there.", "The values leave out spin–orbit coupling."], "structure": {"cell": {"a": 16.457, "b": 4.541, "c": 8.268, "beta": 119.56}, "sites": [["Cs", "2a", 0, 0, 0], ["Cs", "2a", 0.3255, 0, 0.3249], ["Tl", "2a", 0.0468, 0, 0.5471], ["Tl", "2a", 0.6624, 0, 0.4569], ["Pb", "2a", 0.2725, 0, 0.7727], ["Pb", "2a", 0.6667, 0, 0.8589]], "relaxed_in": "r²SCAN", "starting_structure": "a calculated one from the Open Quantum Materials Database"}, "values": {"mean_charges_e": {"Cs": 0.7, "Tl": -0.29, "Pb": -0.41}, "mean_basin_volumes_Å3": {"Cs": 45.2, "Tl": 43.3, "Pb": 45.8}}, "ground_state": {"method": "r²SCAN", "program": "our DFT code", "energy_above_hull_meV_per_atom": 10, "magnetic_order": "none"}, "run_times": {"this_property": ["Our DFT code, r²SCAN single point with Bader charges (6 atoms, 384 k-points): 17 s on 16 vCPUs (Intel Xeon)."]}}